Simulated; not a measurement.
{"material": "Fm-3m YSe(100) on Pnma Ni₂Si(100)", "family": "joints between two conductors", "design": {"substrate": "Ni2Si", "film": "YSe", "fit": 1}, "method": "One abrupt interface between two stoichiometric slabs in vacuum, at 0 K, with the film strained to the substrate. Indices are on the axes of each space group's standard setting. Each crystal was relaxed beforehand in r²SCAN+rVV10 in VASP. The learned potential PET-MAD ranked its faces and endings, and with D3 chose the arrangement, and but for magnetic metals and some other magnets set the film's thinning and inner displacements and each slab's far face, which DFT holds as they are. r²SCAN+rVV10 in our DFT code (PAW, 480 eV, dipole correction) relaxed up to 6 Å on each side of the interface, and the same atoms of each slab alone, for up to three pairs of endings. The values are those of the pair with the highest work of separation less the cost of its two cuts, which is the potential's less what the bare slabs gain in DFT.", "check_against_measurements": {"summary": "The works were compared with published values for 30 pairs. The 6 pairs of solid elements, whose values rest on estimated surface energies, were 0.27 J/m² off (root mean square), but the 24 of a metal on a carbide, nitride or boride, mostly measured as liquid drops and then raised by 28% (the median by which the solid metals' calculated surface energies exceed their liquids' measured surface tensions), were 1.3 J/m² too high on average, and their differences hardly beat predicting none (1.15 against 1.26 J/m²). The work functions of 41 faces, nearly all of elements, were 0.31 eV off, and 0.11 eV too low on average. Works between other compounds, and the distance, are unchecked. About a fifth of the library was added after this comparison: most of its magnets, ordered alloys and semimetals, every crystal of over 24 atoms, and those with Pr, Nd or a noble gas.", "properties": {"work of separation": {"bar": "missed, with an error in a change of 1.18 J/m², against a bar of 0.45 and 1.44 for predicting no change", "least_change_taken_as_resolved": "1.45 J/m²"}, "contact potential": {"bar": "missed, with an error in a change of 0.41 eV, against a bar of 0.30 and 0.82 for predicting no change", "least_change_taken_as_resolved": "0.45 eV"}}}, "warnings": ["Nothing tests how far the two crystals would react in time, or whether this interface could be grown. Other faces, endings or oxygen contents can give very different values."], "caution": "Some of these results are doubtful; see the notes after them.", "substrate": {"formula": "Ni2Si", "space_group": "Pnma", "lattice_lengths_A": [4.913, 3.698, 6.996], "face": "(100)", "cells_in_the_ending": 1, "outer_planes_before_relaxing": "Ni, Ni at 0.4 Å, NiSi at 1.1 Å, NiSi at 1.7 Å", "on_the_relaxed_bare_face": "each element's outermost atom lies at a depth of 0.0 Å for Ni and 0.8 Å for Si", "bare_work_function_eV": 4.57}, "film": {"formula": "YSe", "space_group": "Fm-3m", "lattice_lengths_A": [5.742, 5.742, 5.742], "face": "(100)", "cells_in_the_ending": 1, "outer_planes_before_relaxing": "YSe, YSe at 2.9 Å", "on_the_relaxed_bare_face": "each element's outermost atom lies at a depth of 0.0 Å for Se and 0.5 Å for Y", "note": "The lattice lengths are the unstrained crystal's, and the bare levels the strained film's.", "bare_work_function_eV": 2.83}, "fit": "8 cells of YSe(100) on 5 of Ni₂Si(100), with [011] along [011], in 129.4 Å² and 230 atoms; the film is strained by +1.8% and −3.7% in the plane and +0.4% along its normal", "values": {"work_of_separation_J_per_m2": 2.35, "shortest_distance_across_A": 2.29, "contact_potential_eV": -1.74}, "standard_errors": {}, "definitions": {"work_of_separation_J_per_m2": "The energy to part the interface into two relaxed slabs, with the film still strained.", "shortest_distance_across_A": "The shortest distance between an atom of the substrate and one of the film.", "contact_potential_eV": "The film's work function less the substrate's, on the bare faces that join."}, "search": ["the learned potential PET-MAD, with D3's dispersion, relaxed 30 placings of 3 pairs of endings, and has a work of separation of 2.51 J/m² for this one", "Ni₂Si ends, before relaxing and in one cell of its face, in Ni, Ni at 0.4 Å, NiSi at 1.1 Å, NiSi at 1.7 Å", "YSe ends, before relaxing and in one cell of its face, in YSe, YSe at 2.9 Å"], "other_endings": ["in the same DFT with Ni₂Si ending in Ni, NiSi at 0.7 Å, NiSi at 1.3 Å, Ni at 2.0 Å, which ranks 0.15 J/m² behind: contact potential −2.00 eV and work of separation 2.11 J/m², with a bare work function of 4.84 eV for Ni₂Si and Y–Ni nearest across (its joined cell's furthest atom, of Y, moved 1.27 Å; less sure, for a rearranged joined cell)", "in the same DFT with Ni₂Si ending in NiSi, NiSi at 0.7 Å, Ni at 1.4 Å, Ni at 1.8 Å, which ranks 0.39 J/m² behind: contact potential −1.81 eV and work of separation 1.96 J/m², with a bare work function of 4.64 eV for Ni₂Si and Y–Ni nearest across (its joined cell's furthest atom, of Y, moved 1.55 Å; less sure, for a rearranged joined cell)"], "bonding": "shortest distance across 2.29 Å (Se–Ni, the film's atom first); contacts within 1.17 times their covalent radii and 0.7 Å of both atoms' shortest: Se–Ni 4.6 per nm² at 2.29–2.56 Å, Y–Ni 20.9 per nm² at 2.52–3.31 Å, Y–Si 9.3 per nm² at 2.88–3.38 Å", "structure": {"cell_A": [[3.698, 6.996, 0.0], [-14.792, 6.996, 0.0], [0.0, 0.0, 38.4]], "symbols": "Ni Si Si Ni Ni Ni Ni Si Si Ni Ni Ni Ni Si Si Ni Ni Ni Ni Si Si Ni Ni Ni Ni Si Si Ni Ni Ni Ni Si Si Ni Ni Ni Ni Si Si Ni Ni Ni Ni Si Si Ni Ni Ni Ni Si Si Ni Ni Ni Ni Si Si Ni Ni Ni Ni Si Si Ni Ni Ni Ni Si Si Ni Ni Ni Ni Si Si Ni Ni Ni Ni Si Si Ni Ni Ni Ni Si Si Ni Ni Ni Ni Si Si Ni Ni Ni Ni Si Si Ni Ni Ni Ni Si Si Ni Ni Ni Ni Si Si Ni Ni Ni Ni Si Si Ni Ni Ni Ni Si Si Ni Ni Ni Ni Si Si Ni Ni Ni Ni Si Si Ni Ni Ni Ni Si Si Ni Ni Ni Ni Si Si Ni Ni Ni Y Se Y Se Y Se Y Se Y Se Y Se Y Se Y Se Y Se Y Se Y Se Y Se Y Se Y Se Y Se Y Se Y Se Y Se Y Se Y Se Y Se Y Se Y Se Y Se Y Se Y Se Y Se Y Se Y Se Y Se Y Se Y Se Y Se Y Se Y Se Y Se Y Se Y Se Y Se Y Se", "substrate_atoms": 150, "positions_from_the_learned_potential_A": [[-10.17, 7.45, 6.59], [-10.17, 9.73, 6.67], [-12.02, 6.28, 7.05], [-8.32, 10.98, 7.18], [-8.32, 8.61, 7.75], [-10.17, 12.43, 8.15], [-10.17, 10.05, 8.95], [-10.17, 7.74, 8.91], [-8.32, 11.26, 9.45], [-12.02, 6.56, 9.53], [-8.32, 8.96, 10.24], [-10.17, 11.97, 10.64], [-10.17, 7.41, 11.22], [-10.17, 9.7, 11.42], [-12.02, 6.2, 11.83], [-8.32, 10.91, 12.01], [-8.27, 8.44, 12.64], [-10.17, 12.52, 13.06], [-10.16, 10.05, 13.7], [-10.16, 7.75, 13.71], [-8.29, 11.27, 14.32], [-12.02, 6.54, 14.48], [-8.22, 9.08, 15.01], [-10.16, 11.98, 15.46], [-10.21, 7.5, 15.92], [-10.18, 9.72, 16.32], [-11.98, 6.25, 16.89], [-8.37, 10.95, 16.89], [-8.42, 8.51, 17.29], [-10.27, 12.41, 17.87], [-6.47, 7.45, 6.59], [-6.47, 9.73, 6.67], [-8.32, 6.28, 7.05], [-8.32, 3.98, 7.18], [-4.62, 8.61, 7.75], [-10.17, 5.44, 8.15], [-6.47, 10.05, 8.95], [-6.47, 7.74, 8.91], [-8.32, 4.26, 9.45], [-8.32, 6.56, 9.53], [-4.62, 8.96, 10.24], [-10.17, 4.97, 10.64], [-6.47, 7.41, 11.22], [-6.47, 9.7, 11.42], [-8.32, 6.2, 11.83], [-4.62, 10.91, 12.01], [-4.64, 8.43, 12.66], [-10.16, 5.5, 13.08], [-6.43, 10.07, 13.65], [-6.44, 7.79, 13.99], [-8.34, 4.3, 14.32], [-8.32, 6.58, 14.52], [-4.63, 9.03, 15.13], [-10.21, 5.01, 15.6], [-6.39, 7.39, 16.29], [-6.48, 9.67, 16.69], [-8.32, 6.23, 16.86], [-8.32, 3.94, 16.72], [-4.53, 8.53, 17.63], [-10.11, 6.92, 18.17], [-2.77, 7.45, 6.59], [-2.77, 9.73, 6.67], [-4.62, 6.28, 7.05], [-4.62, 3.98, 7.18], [-0.92, 8.61, 7.75], [-6.47, 5.44, 8.15], [-2.77, 10.05, 8.95], [-2.77, 7.74, 8.91], [-4.62, 4.26, 9.45], [-4.62, 6.56, 9.53], [-0.93, 8.96, 10.24], [-6.47, 4.97, 10.64], [-2.77, 7.41, 11.22], [-2.77, 9.7, 11.42], [-4.62, 6.2, 11.83], [-4.62, 3.92, 12.01], [-0.97, 8.46, 12.61], [-6.46, 5.58, 13.07], [-6.51, 3.1, 13.66], [-2.8, 7.8, 13.88], [-4.63, 4.31, 14.28], [-4.61, 6.56, 14.58], [-0.95, 9.08, 14.97], [-6.47, 5.01, 15.45], [-2.79, 7.44, 16.14], [-2.77, 9.74, 16.66], [-4.49, 6.22, 17.02], [-4.6, 3.94, 16.69], [-1.0, 8.47, 17.31], [-6.43, 5.22, 17.83], [-13.87, 7.45, 6.59], [0.92, 2.73, 6.67], [2.77, 6.28, 7.05], [-12.02, 10.98, 7.18], [-12.02, 8.61, 7.75], [0.93, 5.44, 8.15], [0.92, 3.05, 8.95], [-13.87, 7.74, 8.91], [-12.02, 11.26, 9.45], [2.77, 6.56, 9.53], [-12.02, 8.96, 10.24], [0.92, 4.97, 10.64], [-13.87, 7.41, 11.22], [0.92, 2.7, 11.42], [2.77, 6.2, 11.83], [-12.02, 10.91, 12.01], [-12.04, 8.45, 12.63], [0.92, 5.51, 13.05], [0.93, 3.07, 13.66], [-13.88, 7.76, 13.87], [-12.02, 11.27, 14.3], [2.76, 6.54, 14.46], [-12.06, 9.01, 15.03], [0.95, 5.04, 15.51], [-13.88, 7.35, 16.12], [0.95, 2.61, 16.4], [2.61, 6.25, 16.86], [-12.01, 10.92, 16.73], [-12.02, 8.5, 17.5], [0.82, 7.19, 18.17], [0.92, 7.45, 6.59], [-2.77, 2.73, 6.67], [-0.92, 6.28, 7.05], [-0.92, 3.98, 7.18], [-0.92, 1.61, 7.75], [-2.77, 5.44, 8.15], [-2.77, 3.05, 8.95], [0.93, 7.74, 8.91], [-0.92, 4.26, 9.45], [-0.92, 6.56, 9.53], [-0.93, 1.97, 10.24], [-2.77, 4.97, 10.64], [0.92, 7.41, 11.22], [-2.77, 2.7, 11.42], [-0.92, 6.2, 11.83], [-0.92, 3.92, 12.01], [-0.89, 1.45, 12.59], [-2.79, 5.56, 13.07], [-2.77, 3.1, 13.65], [0.92, 7.78, 13.68], [-0.91, 4.31, 14.27], [-0.94, 6.59, 14.44], [-0.94, 2.02, 14.92], [-2.75, 5.03, 15.47], [0.88, 7.51, 15.87], [-2.78, 2.63, 16.64], [-0.87, 6.16, 16.76], [-0.88, 3.85, 16.57], [-0.92, 1.48, 17.28], [-2.65, 4.74, 17.88], [-10.27, 9.86, 31.39], [-7.5, 10.73, 31.81], [-7.5, 10.73, 28.82], [-10.27, 9.86, 28.66], [-10.27, 9.86, 25.87], [-7.49, 10.73, 25.87], [-7.5, 10.71, 23.1], [-10.26, 9.86, 22.95], [-10.14, 9.78, 19.24], [-7.55, 10.58, 20.3], [-6.57, 8.11, 31.39], [-3.8, 8.98, 31.81], [-3.8, 8.98, 28.82], [-6.57, 8.11, 28.66], [-6.57, 8.11, 25.87], [-3.8, 8.98, 25.87], [-3.84, 8.98, 23.0], [-6.59, 8.09, 22.95], [-6.76, 7.94, 19.27], [-4.0, 8.97, 20.07], [-2.88, 6.36, 31.39], [-0.1, 7.23, 31.81], [-0.1, 7.23, 28.82], [-2.87, 6.36, 28.66], [-2.87, 6.36, 25.87], [-0.1, 7.23, 25.87], [-0.08, 7.24, 23.1], [-2.89, 6.38, 22.9], [-2.4, 6.87, 19.23], [0.13, 7.37, 20.35], [0.82, 4.61, 31.39], [-11.19, 12.48, 31.81], [-11.19, 12.48, 28.82], [0.82, 4.61, 28.66], [0.83, 4.61, 25.87], [-11.19, 12.48, 25.87], [-11.2, 12.48, 23.02], [0.83, 4.61, 22.95], [0.91, 4.53, 18.73], [-11.17, 12.37, 20.12], [-12.12, 6.36, 31.39], [-9.35, 7.23, 31.81], [-9.35, 7.23, 28.82], [-12.12, 6.36, 28.66], [-12.12, 6.36, 25.87], [-9.34, 7.23, 25.87], [-9.37, 7.22, 23.11], [-12.13, 6.35, 22.94], [-12.14, 6.27, 19.87], [-9.37, 7.15, 20.35], [-8.42, 4.61, 31.39], [-5.65, 5.48, 31.81], [-5.65, 5.48, 28.82], [-8.42, 4.61, 28.66], [-8.42, 4.61, 25.87], [-5.65, 5.48, 25.87], [-5.69, 5.47, 23.02], [-8.45, 4.59, 22.96], [-8.7, 4.5, 19.36], [-5.98, 5.38, 20.17], [-4.72, 2.86, 31.39], [-1.95, 3.74, 31.81], [-1.95, 3.73, 28.82], [-4.72, 2.86, 28.66], [-4.72, 2.86, 25.87], [-1.95, 3.73, 25.87], [-1.95, 3.77, 23.0], [-4.74, 2.87, 22.88], [-4.49, 3.11, 19.42], [-1.79, 3.98, 20.1], [-1.03, 1.11, 31.39], [-13.04, 8.98, 31.81], [-13.04, 8.98, 28.82], [-1.02, 1.11, 28.66], [-1.02, 1.11, 25.87], [-13.04, 8.98, 25.87], [-13.0, 9.0, 23.01], [-0.98, 1.15, 22.92], [-0.84, 1.14, 19.83], [-12.91, 9.03, 20.08]], "relaxed_positions_A": [[-10.17, 7.45, 6.59], [-10.17, 9.73, 6.67], [-12.02, 6.28, 7.05], [-8.32, 10.98, 7.18], [-8.32, 8.61, 7.75], [-10.17, 12.43, 8.15], [-10.17, 10.05, 8.95], [-10.17, 7.74, 8.91], [-8.32, 11.26, 9.45], [-12.02, 6.56, 9.53], [-8.32, 8.96, 10.24], [-10.17, 11.97, 10.64], [-10.17, 7.41, 11.22], [-10.17, 9.7, 11.42], [-12.02, 6.2, 11.83], [-8.32, 10.91, 12.01], [-8.27, 8.4, 12.67], [-10.16, 12.57, 13.09], [-10.16, 10.07, 13.68], [-10.16, 7.79, 13.82], [-8.3, 11.29, 14.3], [-12.02, 6.54, 14.55], [-8.23, 9.13, 15.06], [-10.16, 11.95, 15.51], [-10.21, 7.47, 16.0], [-10.18, 9.71, 16.39], [-12.0, 6.23, 16.97], [-8.39, 10.95, 16.97], [-8.44, 8.51, 17.33], [-10.28, 12.43, 17.94], [-6.47, 7.45, 6.59], [-6.47, 9.73, 6.67], [-8.32, 6.28, 7.05], [-8.32, 3.98, 7.18], [-4.62, 8.61, 7.75], [-10.17, 5.44, 8.15], [-6.47, 10.05, 8.95], [-6.47, 7.74, 8.91], [-8.32, 4.26, 9.45], [-8.32, 6.56, 9.53], [-4.62, 8.96, 10.24], [-10.17, 4.97, 10.64], [-6.47, 7.41, 11.22], [-6.47, 9.7, 11.42], [-8.32, 6.2, 11.83], [-4.62, 10.91, 12.01], [-4.64, 8.39, 12.7], [-10.16, 5.56, 13.11], [-6.44, 10.08, 13.65], [-6.45, 7.83, 14.07], [-8.35, 4.31, 14.32], [-8.31, 6.58, 14.6], [-4.61, 9.08, 15.17], [-10.23, 4.98, 15.64], [-6.4, 7.39, 16.33], [-6.5, 9.68, 16.74], [-8.31, 6.24, 16.9], [-8.35, 3.96, 16.78], [-4.57, 8.54, 17.67], [-10.11, 6.9, 18.25], [-2.77, 7.45, 6.59], [-2.77, 9.73, 6.67], [-4.62, 6.28, 7.05], [-4.62, 3.98, 7.18], [-0.92, 8.61, 7.75], [-6.47, 5.44, 8.15], [-2.77, 10.05, 8.95], [-2.77, 7.74, 8.91], [-4.62, 4.26, 9.45], [-4.62, 6.56, 9.53], [-0.93, 8.96, 10.24], [-6.47, 4.97, 10.64], [-2.77, 7.41, 11.22], [-2.77, 9.7, 11.42], [-4.62, 6.2, 11.83], [-4.62, 3.92, 12.01], [-0.97, 8.42, 12.64], [-6.46, 5.64, 13.11], [-6.5, 3.11, 13.64], [-2.8, 7.85, 13.99], [-4.63, 4.32, 14.29], [-4.61, 6.57, 14.65], [-0.94, 9.11, 15.0], [-6.48, 4.95, 15.5], [-2.79, 7.45, 16.22], [-2.77, 9.76, 16.78], [-4.51, 6.21, 17.01], [-4.58, 3.94, 16.75], [-0.99, 8.48, 17.36], [-6.43, 5.22, 17.89], [-13.87, 7.45, 6.59], [0.92, 2.73, 6.67], [2.77, 6.28, 7.05], [-12.02, 10.98, 7.18], [-12.02, 8.61, 7.75], [0.93, 5.44, 8.15], [0.92, 3.05, 8.95], [-13.87, 7.74, 8.91], [-12.02, 11.26, 9.45], [2.77, 6.56, 9.53], [-12.02, 8.96, 10.24], [0.92, 4.97, 10.64], [-13.87, 7.41, 11.22], [0.92, 2.7, 11.42], [2.77, 6.2, 11.83], [-12.02, 10.91, 12.01], [-12.04, 8.41, 12.66], [0.92, 5.56, 13.08], [0.93, 3.08, 13.66], [-13.87, 7.79, 13.96], [-12.01, 11.28, 14.3], [2.76, 6.55, 14.5], [-12.05, 9.05, 15.06], [0.95, 5.01, 15.54], [-13.87, 7.35, 16.17], [0.96, 2.59, 16.52], [2.64, 6.24, 16.85], [-12.02, 10.92, 16.78], [-11.98, 8.48, 17.5], [0.83, 7.24, 18.25], [0.92, 7.45, 6.59], [-2.77, 2.73, 6.67], [-0.92, 6.28, 7.05], [-0.92, 3.98, 7.18], [-0.92, 1.61, 7.75], [-2.77, 5.44, 8.15], [-2.77, 3.05, 8.95], [0.93, 7.74, 8.91], [-0.92, 4.26, 9.45], [-0.92, 6.56, 9.53], [-0.93, 1.97, 10.24], [-2.77, 4.97, 10.64], [0.92, 7.41, 11.22], [-2.77, 2.7, 11.42], [-0.92, 6.2, 11.83], [-0.92, 3.92, 12.01], [-0.89, 1.41, 12.61], [-2.79, 5.62, 13.1], [-2.78, 3.12, 13.63], [0.92, 7.82, 13.77], [-0.91, 4.3, 14.29], [-0.94, 6.59, 14.49], [-0.93, 2.05, 14.96], [-2.75, 5.0, 15.51], [0.89, 7.5, 15.94], [-2.76, 2.62, 16.72], [-0.87, 6.17, 16.78], [-0.86, 3.86, 16.64], [-0.91, 1.46, 17.35], [-2.63, 4.76, 17.93], [-10.29, 9.85, 31.49], [-7.52, 10.73, 31.91], [-7.52, 10.72, 28.93], [-10.29, 9.85, 28.76], [-10.29, 9.85, 25.97], [-7.52, 10.73, 25.97], [-7.53, 10.72, 23.15], [-10.28, 9.85, 23.05], [-10.18, 9.78, 19.28], [-7.56, 10.57, 20.37], [-6.6, 8.1, 31.49], [-3.82, 8.98, 31.91], [-3.82, 8.98, 28.93], [-6.59, 8.1, 28.76], [-6.59, 8.1, 25.97], [-3.82, 8.98, 25.97], [-3.85, 8.96, 23.06], [-6.62, 8.08, 23.06], [-6.79, 7.93, 19.31], [-4.08, 8.9, 20.15], [-2.9, 6.36, 31.49], [-0.12, 7.23, 31.91], [-0.12, 7.23, 28.93], [-2.9, 6.35, 28.76], [-2.89, 6.35, 25.97], [-0.12, 7.23, 25.97], [-0.09, 7.23, 23.16], [-2.91, 6.37, 23.03], [-2.41, 6.89, 19.24], [0.12, 7.36, 20.42], [0.8, 4.61, 31.49], [-11.22, 12.48, 31.91], [-11.22, 12.47, 28.93], [0.8, 4.61, 28.76], [0.8, 4.61, 25.97], [-11.22, 12.48, 25.97], [-11.21, 12.48, 23.07], [0.82, 4.61, 23.07], [0.93, 4.57, 18.78], [-11.21, 12.39, 20.19], [-12.14, 6.36, 31.49], [-9.37, 7.23, 31.91], [-9.37, 7.23, 28.93], [-12.14, 6.35, 28.76], [-12.14, 6.35, 25.97], [-9.37, 7.23, 25.97], [-9.41, 7.21, 23.17], [-12.16, 6.35, 23.02], [-12.17, 6.28, 19.97], [-9.4, 7.13, 20.42], [-8.45, 4.61, 31.49], [-5.67, 5.48, 31.91], [-5.67, 5.48, 28.93], [-8.44, 4.61, 28.76], [-8.44, 4.61, 25.97], [-5.67, 5.48, 25.97], [-5.69, 5.47, 23.06], [-8.46, 4.58, 23.07], [-8.7, 4.47, 19.38], [-6.03, 5.35, 20.25], [-4.75, 2.86, 31.49], [-1.97, 3.73, 31.91], [-1.97, 3.73, 28.93], [-4.75, 2.86, 28.76], [-4.74, 2.86, 25.97], [-1.97, 3.73, 25.97], [-1.96, 3.77, 23.07], [-4.75, 2.86, 22.98], [-4.47, 3.12, 19.48], [-1.79, 4.03, 20.17], [-1.05, 1.11, 31.49], [-13.07, 8.98, 31.91], [-13.07, 8.98, 28.93], [-1.05, 1.11, 28.76], [-1.05, 1.11, 25.97], [-13.06, 8.98, 25.97], [-13.03, 8.99, 23.08], [-1.01, 1.14, 23.01], [-0.84, 1.19, 19.9], [-12.92, 9.08, 20.21]], "largest_force_eV_per_A": 0.026}, "notes_on_the_results": {"warnings": ["The joined cell has rearranged, moving an atom of Ni in Ni₂Si by 1.7 Å and an atom of Y in YSe by 1.4 Å, and another search could end elsewhere."]}, "run_times": ["structure search with the learned potential PET-MAD and D3 (230 atoms): 406 s on 16 vCPUs (Intel Xeon).", "r²SCAN+rVV10 relaxation of a slab in our DFT code, 7 runs (80 to 230 atoms): 62 to 3,633 s each on 16 vCPUs (AMD EPYC, Intel Xeon).", "r²SCAN+rVV10 single point of a slab in our DFT code, 7 runs (80 to 230 atoms): 95 to 857 s each on 16 vCPUs (AMD EPYC, Intel Xeon)."]}